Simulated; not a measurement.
{"fragment": "CCHCHCHCHO", "formula": "C5H4O", "face": "Ni(111)", "about": "Part of a network of reactions for the thermal atomic layer deposition of Ni on itself. The slab was cut from the crystal at rev-vdW-DF2's lattice (a = 3.497 Å), and is 6.1 Å thick, with its lowest 50% of atoms held. It's a magnet in rev-vdW-DF2, with up to 0.7 μB on an atom, and the learned potentials that proposed its structures take no spin. In rev-vdW-DF2's tests of this slab with Cl, CO and an adatom, a finer k-mesh than the energies' moved an energy of adsorption by up to 0.01 eV (0.8%), a wider cell (where the site was the same) by 0.007 eV (0.4%), and more held layers by 0.01 eV (0.6%), where the percentages are of those energies' mean size. r²SCAN+rVV10 makes the clean slab a stronger magnet than rev-vdW-DF2 does (0.81 μB an atom against 0.65), and can stand apart on it: counted from CH₄ and H₂, it puts a C atom 0.48 eV higher, against at most 0.13 on the pure metals without spin.", "method": "Plane-wave PAW DFT. rev-vdW-DF2 made the structures and vibrations, from starts that learned potentials proposed, and r²SCAN+rVV10, optB88-vdW and RPBE are single points on those structures. optB88-vdW is close kin to rev-vdW-DF2, so their agreement shows little, and RPBE has no dispersion, so it binds large fragments too weakly. A star marks what is adsorbed. Each fragment is alone in its cell on a clean face, where a film that grows is crowded and rough. Energies are electronic, with no zero-point energy unless they say so. The slab is Ni64, with its lowest 32 atoms held, in a cell of 0.85 nm² by 22.5 Å, with a dipole correction. Its k-mesh is 2×2 shifted for structures and 3×3 shifted for energies, which are extrapolated from a Gaussian smearing of 0.2 eV. Each energy had a search for lower electronic states. rev-vdW-DF2's also tested for a magnet, and the other methods have spin only where it found one. Free molecules and solids were relaxed in rev-vdW-DF2 too, in cells and meshes of their own, and each method has one cutoff for them and the slab. Atoms count as bonded within 1.22 times the sum of their covalent radii plus 0.1 Å, and hollows of different stacking aren't told apart. Wavenumbers are with the slab held still, so by the reduced mass the stretch of a bond to one of its atoms is too low, by up to about half where that atom is much the lighter.", "search": "The learned potential PET-MAD relaxed 112 starts, which were made by docking it at random sites. It then tried 96 changes to the lowest. Another learned potential relaxed 144 more starts. DFT relaxed 5 of the proposed structures.", "known_errors": ["Against 9 binding energies of H, O and small molecules on Ru, Rh and Ir, derived from measurements, the mean absolute error was 0.33 eV (29% of the mean size) in rev-vdW-DF2, 0.49 (43%) in r²SCAN+rVV10, 0.33 (29%) in optB88-vdW and 0.29 (25%) in RPBE. In rev-vdW-DF2, all of them were too strong. RPBE's error is mostly that of NH₃ and two alkanes, which it binds too weakly or not at all. In rev-vdW-DF2, 7 differences between them of over 0.2 eV (0.61 on average) were 25% off, and 100% had the right sign. So rev-vdW-DF2 missed our pass mark (0.2 eV and 25%, with differences under 50% off and 85% right in sign). Trends between faces are barely tested. No measured case had a halogen, a precursor or a large ligand, or was on Mo or a compound.", "A random 75 early fragments were searched again, about three times as hard and from another seed. In rev-vdW-DF2 that found a state over 0.1 eV lower (3% of a mean formation energy) in 6 of them, by at most 0.8 eV. The larger ones among them had had about 50 to 65 starts on PET-MAD, where later ones have 112."], "first_starts_that_became_something_else_on_PET-MAD": {"CHCCHCHCHO*": 3, "CCHCHCHCO* + H*": 2, "cyclo[CCH(O)CHCHCH]*": 1, "cyclo[CCHCHCHCHO]*": 1}, "formation_energy_eV": {"reaction": "5 CH4(g) + H2O(g) → CCHCHCHCHO* + 9 H2(g)", "rev-vdW-DF2": 5.46, "r²SCAN+rVV10": 6.01, "optB88-vdW": 5.48, "RPBE": 7.81, "range": "2.35 eV, 38% of their mean size (0.55 eV without RPBE)", "signs": "agree"}, "in_rev-vdW-DF2": {"bonded": "C to 3 Ni; C to 1 Ni (×4); O to 2 Ni", "bonds_to_the_slab_Å": {"C1–Ni(s)": [1.84, 1.85, 1.88], "C2–Ni(s)": [2.17], "C4–Ni(s)": [2.0], "C6–Ni(s)": [2.08], "C8–Ni(s)": [2.04], "O10–Ni(s)": [2.0, 2.08]}, "own_bonds_Å": {"C1–C2": 1.42, "C2–C4": 1.47, "C4–C6": 1.47, "C6–C8": 1.43, "C8–O10": 1.34}, "bader_charge_e": -1.01, "bader_charges_e": {"C1": -0.46, "C2": -0.07, "C4": -0.09, "C6": -0.11, "C8": 0.52, "O10": -1.04}, "work_function_eV": {"clean": 5.33, "with_it": 4.55}, "d_band_centre_of_the_bonded_atoms_when_clean_eV": -1.46, "moment_of_the_cell_μB": {"clean": 41.45, "with_it": 39.06}, "largest_move_of_a_slab_atom_Å": 0.18, "wavenumbers_cm-1": "129 157 205 256 294 333 351 423 445 471 520 612 693 743 784 819 871 918 1015 1104 1153 1217 1242 1307 1355 1390 2977 3003 3007 3017", "poses_and_their_eV_above_it_on_the_structures_mesh": [["C to 3 Ni; C to 1 Ni (×4); O to 2 Ni", 0.0], ["C to 3 Ni; C to 1 Ni (×4); O to 2 Ni", 0.03], ["C to 3 Ni; C to 1 Ni (×4); O to 1 Ni", 0.1], ["C to 3 Ni; C to 1 Ni (×4); O to 1 Ni", 0.11]], "structure_Å": "C1 0.00 0.00 1.20; C2 0.69 -0.96 2.00; H3 0.15 -1.63 2.67; C4 2.15 -0.95 2.04; H5 2.64 -1.75 2.60; C6 2.83 0.35 1.99; H7 2.24 1.20 2.35; C8 4.24 0.60 1.97; H9 4.60 1.52 2.44; O10 5.20 -0.30 1.69; Ni(s) -0.10 -1.48 0.04; Ni(s) -1.35 0.73 0.18; Ni(s) 1.07 0.87 -0.03; Ni(s) 2.34 -1.42 0.10; Ni(s) 3.50 0.82 0.07; Ni(s) 6.08 0.70 0.10; Ni(s) 4.83 -1.44 0.09"}, "run_times": ["a search for a fragment's poses with the learned potential PET-MAD (74 atoms): 570 s on 16 vCPUs (AMD EPYC).", "relaxations with a learned potential, and not DFT (74 atoms): 21 s on one shared H100.", "rev-vdW-DF2 relaxation of a slab, 6 runs (64 to 74 atoms): 78 to 521 s each on 16 vCPUs (AMD EPYC, Intel Xeon).", "rev-vdW-DF2 single point on a slab, with a search for lower electronic states, 3 runs (64 to 74 atoms): 145 to 309 s each on 16 vCPUs (AMD EPYC, Intel Xeon).", "r²SCAN+rVV10 single point on a slab, with a search for lower electronic states, 2 runs (64 to 74 atoms): 378 to 550 s each on 16 vCPUs (AMD EPYC, Intel Xeon).", "optB88-vdW single point on a slab, with a search for lower electronic states, 2 runs (64 to 74 atoms): 158 to 179 s each on 16 vCPUs (AMD EPYC).", "RPBE single point on a slab, with a search for lower electronic states, 2 runs (64 to 74 atoms): 184 to 316 s each on 16 vCPUs (Intel Xeon).", "rev-vdW-DF2 force constants of an adsorbate by finite differences in the DFT code, 2 runs (74 atoms): 580 to 582 s each on 16 vCPUs (AMD EPYC)."]}